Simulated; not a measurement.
{"formula": "La2Rh2Ga", "space_group": "Immm", "property": "Bader charges", "method": {"name": "r²SCAN, with Bader's analysis of the density", "program": "our DFT code", "known_error": "In our tests on over 100 crystals, our DFT code's and VASP's mean charges of an element differed by 0.01 e in the median, and by about 0.3 e at most, in perchlorates, where our DFT code's match a calculation with all the electrons."}, "notes": ["A Bader charge is not an oxidation state: in a salt it's usually smaller, and in an alloy it also counts how the atoms share the space.", "Our own script averages the atoms' charges, and gives any maximum of the density on a bond between two like atoms of a non-metal or metalloid to those atoms.", "Electrons between the atoms, as in an electride, count as an atom's unless the density has a maximum there."], "caution": "The crystal's structure or ground state is in some doubt; see the notes after the results.", "structure": {"cell": {"a": 4.318, "b": 5.926, "c": 8.622}, "sites": [["La", "4i", 0, 0, 0.3004], ["Rh", "4g", 0, 0.248, 0], ["Ga", "2b", 0, 0.5, 0.5]], "relaxed_in": "r²SCAN", "starting_structure": "a calculated one from the Alexandria database"}, "values": {"mean_charges_e": {"La": 1.33, "Rh": -1.22, "Ga": -0.23}, "mean_basin_volumes_Å3": {"La": 22.1, "Rh": 23.3, "Ga": 19.5}}, "ground_state": {"method": "r²SCAN", "program": "our DFT code", "energy_above_hull_meV_per_atom": 29, "magnetic_order": "none"}, "notes_on_the_results": {"notes": ["The remaining notes are on the crystal's structure and ground state.", "Another structure of this formula, one from Alexandria in space group C2/c, lies 27 meV per atom below the crystal."]}, "run_times": {"this_property": ["Our DFT code, r²SCAN single point with Bader charges (5 atoms, 864 k-points): 31 s on 4 vCPUs (Intel Xeon)."]}}